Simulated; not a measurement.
{"material": "PbSn₀.₂₅Ti₀.₇₅O₃/KSbO₃ on NdScO₃(001)", "family": "junctions of perovskite oxides", "design": {"substrate": "NdScO3", "face": "001", "first": "PbSn0.25Ti0.75O3", "second": "KSbO3"}, "method": "PAW at 520 eV. Each layer is relaxed in r²SCAN as a strained bulk crystal. Its band edges are those of a dielectric-dependent hybrid, which is PBE0 with its share of exact exchange set once to the inverse of the layer's electronic permittivity in r²SCAN. r²SCAN adds the shifts from a finer k-mesh and from spin–orbit coupling. The potentials at the atoms of an r²SCAN superlattice line up the two layers, whose middles are held while the interfaces relax, and the barriers are the mean of its two interfaces'.", "check_against_measurements": {"summary": "The barrier for holes was compared with five measured junctions (Schafranek et al., 2011; Treske et al., 2015; Baniecki et al., 2017; Kim et al., 2019; Hoffmann et al., 2026), which are too few for a verdict. Two of the five are photoemission values that their authors think 0.3 and 0.4 eV too small, and two more junctions were left out since laboratories disagree. Its mean error was 0.58 eV in a value, more than the measured values' mean size of 0.34 eV, and 0.43 eV in a change between two junctions, which beats predicting no change (0.73 eV) only through one of the five. Two barriers calculated as 1.1 eV were measured as 0.16 and 0.30 eV, and one calculated as −0.54 eV as 0.15 eV. HSE06, which hadn't been chosen beforehand, did better on the same five, with 0.37 eV in a value and 0.16 eV in a change. The barrier for electrons did worse than predicting no change, with a mean error of 1.2 eV on six junctions, whose values were derived from valence offsets and gaps, or from tunnelling fits that their authors call underestimates (Kim et al., 2017 and 2019; Cho et al., 2021). Alloys and the gaps are unchecked.", "properties": {"barrier for holes": {"bar": "missed, with too few cases, an error in a change of 0.43 eV, against a bar of 0.35 and 0.73 for predicting no change, and an error in a value of 0.58 eV, against a bar of 0.17", "least_change_taken_as_resolved": "0.75 eV"}}, "failed": {"barrier for electrons": "an error in a change of 0.83 eV, against a bar of 0.13 and 0.27 for predicting no change"}}, "no_result": "A layer has next to no gap in r²SCAN, so it has no permittivity to set the hybrid by.", "run_times": ["r²SCAN relaxation of a strained layer in the DFT code, 4 runs (20 atoms): 24 to 97 s each on 16 vCPUs (AMD EPYC, Intel Xeon).", "r²SCAN bands and permittivity of a strained layer in the DFT code, with no result: 9 s on 16 vCPUs (AMD EPYC).", "r²SCAN bands and permittivity of a strained layer in the DFT code (20 atoms): 238 s on 16 vCPUs (Intel Xeon).", "r²SCAN relaxation of the superlattice (120 atoms): 714 s on 16 vCPUs (Intel Xeon)."]}